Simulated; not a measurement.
{"formula": "Ba2Ag15Ga2", "space_group": "R-3m", "property": "electric field gradients and quadrupole couplings", "method": {"name": "r²SCAN", "program": "dft", "known_error": "In our tests on 74 crystals, 83 quadrupole couplings of various elements lay typically 10% from the measured ones, and within 25% four times in five, though small ones can be far off."}, "notes": ["The gradients are for atoms at rest. Vzz is the tensor's principal value of largest size. A coupling is the size of eQVzz/h, for the isotope's tabulated quadrupole moment Q (Stone, IAEA, INDC(NDS)-0833, 2021). A site's number counts its element's sites in the structure's order."], "caution": "Some of these results are doubtful; see the notes after them.", "structure": {"cell": {"a": 9.794, "c": 14.165}, "sites": [["Ba", "6c", 0, 0, 0.3414], ["Ag", "9d", 0.5, 0, 0.5], ["Ag", "18f", 0.3007, 0, 0], ["Ag", "18h", 0.1642, 0.8358, 0.1778], ["Ga", "6c", 0, 0, 0.09]], "relaxed_in": "r²SCAN", "starting_structure": "a calculated one from the Alexandria database"}, "values": {"sites": {"Ba": {"Vzz_1e21_V_per_m2": 2.99, "asymmetry": 0.0, "isotope": "137Ba", "quadrupole_coupling_size_MHz": 17.1, "highest_NQR_line_MHz": 8.54}, "Ag1": {"Vzz_1e21_V_per_m2": -6.11, "asymmetry": 0.93}, "Ag2": {"Vzz_1e21_V_per_m2": -7.42, "asymmetry": 0.43}, "Ag3": {"Vzz_1e21_V_per_m2": -8.6, "asymmetry": 0.76}, "Ga": {"Vzz_1e21_V_per_m2": -11.0, "asymmetry": 0.0, "Vzz_axis": "along c (towards a neighbouring Ga)", "isotope": "69Ga", "quadrupole_coupling_size_MHz": 45.3, "highest_NQR_line_MHz": 22.6}}}, "ground_state": {"method": "r²SCAN", "program": "dft", "energy_above_hull_meV_per_atom": 57, "magnetic_order": "none"}, "notes_on_the_results": {"notes": ["By Löwdin's projections, Ga's p orbital along the axis of Vzz holds 0.91 electrons, and the two across it 0.77 each on average. These counts move charge from anions to cations, so they compare only between sites with like neighbours, and to about 0.03 electron. In our tests an imbalance of under 0.2 electron followed the gradient poorly.", "At Ba, Ag1, Ag2 and Ag3, a coarser mesh of k-points may change the gradient by up to a quarter, or by 0.04 × 10²¹ V/m² where it is small.", "Where the asymmetry is near 1, Vzz's sign and axis say little."]}, "run_times": {"this_property": ["r²SCAN single point with electric field gradients, 2 runs (19 atoms): 26 s (256 k-points) and 52 s (9×9×9 k-mesh) on 16 vCPUs (Intel Xeon).", "r²SCAN single point (19 atoms, 256 k-points): 18 s on 16 vCPUs (AMD EPYC).", "Together these used 26 vCPU-minutes."]}}